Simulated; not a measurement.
{"formula": "Ga2Te5", "space_group": "I4/m", "property": "band gap", "method": {"name": "HSE06, without phonons or spin–orbit coupling, but for the values that name the coupling", "program": "dft", "known_error": "In our tests on 150 semiconductors to which it gave 1 to 4 eV, HSE06 missed the measured gap by 0.3 eV on average, and was up to about 1 eV too narrow in ionic ones."}, "notes": ["HSE06's band edges were sought on its k-mesh, at points where the ground state's bands lie at or near their edges, and where its own levels pointed to a narrower gap. So a place that symmetry doesn't fix is usually taken from those bands, and is only rough.", "The change that spin–orbit coupling makes to the gap is from HSE06 made self-consistent with it.", "In our tests on 16 gaps under 4 eV, HSE06 with the coupling was 0.2 eV narrower than measured on average, and it can be 1 eV narrower in an ionic crystal.", "Coordinates of k are in the reciprocal axes of the conventional cell."], "caution": "The crystal's structure or ground state is in some doubt; see the notes after the results.", "structure": {"cell": {"a": 8.011, "c": 6.86}, "sites": [["Ga", "4d", 0, 0.5, 0.25], ["Te", "2a", 0, 0, 0], ["Te", "8h", 0.1851, 0.33, 0]], "relaxed_in": "r²SCAN+rVV10", "starting_structure": "a calculated one from the Materials Project"}, "values": {"band_gap_eV": 1.52, "gap_type": "indirect", "valence_top_at": "zone-boundary point k = (0.5, 0.5, 0)", "conduction_bottom_at": "near k = (0.5, 0.5, 0.24)", "least_direct_gap_eV": 1.56, "least_direct_gap_at": "near k = (0.5, 0.5, 0.24)", "band_gap_with_spin_orbit_eV": 1.45, "least_direct_gap_with_spin_orbit_eV": 1.49}, "measured": ["Measured on Ga2Te5 (I4/m): smallest direct gap 1.36 eV (film, optical absorption corrected for scattering)."], "ground_state": {"method": "r²SCAN+rVV10", "program": "dft", "energy_above_hull_meV_per_atom": 0, "band_gap_eV": 1.18, "band_gap_with_spin_orbit_eV": 1.13, "magnetic_order": "none"}, "notes_on_the_results": {"notes": ["At their nearest, the two edges' k-points lie 0.22 Å⁻¹ apart.", "The remaining notes are on the crystal's structure and ground state.", "Only estimates put some other structures of this formula higher, so one may still be lower. They rest on stored DFT results in the DFT code's r²SCAN, shifted by a fit to the scale of the DFT code's r²SCAN+rVV10. Only the shift depends on structures that a learned potential relaxed."]}, "run_times": {"this_property": ["HSE06 single point with band energies, 2 runs (7 atoms): 26 s (3×3×3 k-mesh, bands at 2 k-points) and 77 s (4×4×4 k-mesh, bands at 4 k-points) on 16 vCPUs.", "HSE06+SOC single point with band energies (7 atoms, 3×3×3 k-mesh, bands at 2 k-points): 2.9 min on 16 vCPUs (AMD EPYC).", "Together these used 73 vCPU-minutes."]}}